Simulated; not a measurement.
{"material": "amorphous Hf₀.₆Al₀.₄O₁.₈ on InP", "family": "amorphous insulators on silicon, germanium and other cubic channels", "design": {"channel": "InP", "host": "Hf", "guest": "Al", "share": 0.4, "nitrogen": 0}, "what": "one periodic stack of amorphous Hf₀.₆Al₀.₄O₁.₈ and InP(001), with two interfaces", "formula": "Al22Hf33In48O111P40", "method": "A stack is periodic, with two abrupt interfaces on InP(001), and has no native oxide, interlayer, hydrogen or fixed charge. Both of the channel's faces end in In. The insulator has just enough extra anions to take the electrons of the faces' cut bonds. The insulator was melted and quenched between the faces by the learned potential PET-MAD, with every mass set to 25 u, under restraints that keep the channel whole, its back bonds free of anions, the anions apart and the film unpolarised. Then r²SCAN relaxed it for up to about eight steps at one k-point, with the channel's inner planes held, and lined up the two sides by the potentials at their atoms. The insulator's edges are medians over 6 cells of the glass alone, which PET-MAD quenched and r²SCAN relaxed. They are from PBE0 with 1/ε∞ of exact exchange, in one snapshot of PET-MAD's zero-point and 300 K vibrations. The channel's edges are HSE06's at r²SCAN's lattice, with the valence edge raised as spin–orbit coupling raises r²SCAN's. The code is our DFT code, but for the channel's lattice and spin–orbit shift and the glass's ε∞, which are VASP's.", "check_against_measurements": {"summary": "This method failed its check, against internal photoemission from one group on 12 channels and photoemission from seven groups on silicon. Between channels, a change in the insulator's conduction edge over the channel's valence edge was 0.68 eV off (root mean square), where 0.5 was allowed and predicting no change gives 0.70. A change of insulator was 0.69 eV off for electrons, against 0.64, and 0.87 for holes, against 0.92. Without silica, both were about twice as far off as predicting no change. Against internal photoemission, the conduction edges of insulators other than silica lay 0.5 eV too low on silicon, on average, and 0.5 eV too high on germanium. Barriers for holes were 0.7 eV too high on average, and Al₂O₃'s and HfO₂'s on silicon 0.9 to 2.3 eV too high. Nine of the alloy channels weren't compared, SiGe among them. The channel's gap, which the barrier for electrons subtracts, is unchecked, as are the density, the permittivity and the bonds.", "properties": {}}, "caveats": ["The potential feels no long-range field, and it sets where the ions near the interface end up, and so the interface's dipole. Melting eight pairs again in r²SCAN moved their mean barriers by up to 0.7 eV, and the standard errors leave that out.", "A stack has a gap if r²SCAN gives it over 0.3 eV at its one k-point. The others are averaged in, and the mean is unsound if they are the majority.", "By our own rule, a cell is partly crystallised if its cations' strongest Bragg peak is over half a perfect crystal's. Glassy ones have 0.15 to 0.4 of it, and some lie between.", "The hybrid's gaps of these glasses can miss those of real films by about 2 eV either way. Silica's is 9.9 eV against a measured 8.9 (Afanas'ev and Stesmans, 2000)."], "this_stack": {"electron_barrier_ev": 2.811, "hole_barrier_ev": 2.441, "r2scan_gap_at_one_k_point_ev": 1.812}, "mean_of_all_stacks": {"electron_barrier_ev": 2.745, "hole_barrier_ev": 2.508, "percent_with_a_gap": 100.0}, "partly_crystallised": false, "strongest_bragg_peak_of_the_cations": 0.195, "mean_atom_of_the_channel_faces": {"bonds_to_insulator_anions": 2.375, "bonds_to_insulator_cations": 0.188, "bonds_along_the_face": 0.0, "share_with_under_four_bonds": 0.0}, "largest_force_left_ev_angstrom": 0.267, "quench_ps": 13.8, "structure_from_learned_potential": {"lattice_angstrom": [[11.81, 0.0, 0.0], [0.0, 11.81, 0.0], [0.0, 0.0, 32.132]], "sites_fractional": [["In", 0.0042, 0.9936, 0.4551], ["In", 0.2564, 0.2168, 0.4589], ["In", 0.0239, 0.501, 0.4468], ["In", 0.2941, 0.778, 0.4652], ["In", 0.5214, 0.9903, 0.4736], ["In", 0.7899, 0.2931, 0.4542], ["In", 0.504, 0.5256, 0.4642], ["In", 0.7596, 0.7496, 0.4544], ["P", 0.1514, 0.3645, 0.4116], ["P", 0.3982, 0.1111, 0.4165], ["P", 0.1441, 0.8743, 0.4152], ["P", 0.3772, 0.632, 0.4147], ["P", 0.6283, 0.389, 0.4147], ["P", 0.8796, 0.1313, 0.4136], ["P", 0.6298, 0.8831, 0.4138], ["P", 0.8856, 0.6263, 0.4107], ["In", 0.0062, 0.2519, 0.3674], ["In", 0.258, 0.0053, 0.368], ["In", 0.0109, 0.7586, 0.3674], ["In", 0.2579, 0.5058, 0.3668], ["In", 0.5073, 0.2535, 0.3695], ["In", 0.7525, 0.0064, 0.3681], ["In", 0.5053, 0.7563, 0.3685], ["In", 0.7515, 0.5023, 0.366], ["P", 0.125, 0.125, 0.3216], ["P", 0.375, 0.375, 0.3216], ["P", 0.125, 0.625, 0.3216], ["P", 0.375, 0.875, 0.3216], ["P", 0.625, 0.125, 0.3216], ["P", 0.875, 0.375, 0.3216], ["P", 0.625, 0.625, 0.3216], ["P", 0.875, 0.875, 0.3216], ["In", 0.0, 0.0, 0.2757], ["In", 0.25, 0.25, 0.2757], ["In", 0.0, 0.5, 0.2757], ["In", 0.25, 0.75, 0.2757], ["In", 0.5, 0.0, 0.2757], ["In", 0.75, 0.25, 0.2757], ["In", 0.5, 0.5, 0.2757], ["In", 0.75, 0.75, 0.2757], ["P", 0.125, 0.375, 0.2297], ["P", 0.375, 0.125, 0.2297], ["P", 0.125, 0.875, 0.2297], ["P", 0.375, 0.625, 0.2297], ["P", 0.625, 0.375, 0.2297], ["P", 0.875, 0.125, 0.2297], ["P", 0.625, 0.875, 0.2297], ["P", 0.875, 0.625, 0.2297], ["In", 0.0, 0.25, 0.1838], ["In", 0.25, 0.0, 0.1838], ["In", 0.0, 0.75, 0.1838], ["In", 0.25, 0.5, 0.1838], ["In", 0.5, 0.25, 0.1838], ["In", 0.75, 0.0, 0.1838], ["In", 0.5, 0.75, 0.1838], ["In", 0.75, 0.5, 0.1838], ["P", 0.125, 0.125, 0.1378], ["P", 0.375, 0.375, 0.1378], ["P", 0.125, 0.625, 0.1378], ["P", 0.375, 0.875, 0.1378], ["P", 0.625, 0.125, 0.1378], ["P", 0.875, 0.375, 0.1378], ["P", 0.625, 0.625, 0.1378], ["P", 0.875, 0.875, 0.1378], ["In", 0.9998, 0.0038, 0.0894], ["In", 0.2486, 0.2489, 0.0909], ["In", 0.0003, 0.4962, 0.0923], ["In", 0.2451, 0.756, 0.0917], ["In", 0.4955, 0.0049, 0.0919], ["In", 0.7525, 0.2513, 0.0906], ["In", 0.4931, 0.5064, 0.0925], ["In", 0.7477, 0.7535, 0.0929], ["P", 0.1208, 0.3714, 0.0461], ["P", 0.3699, 0.1224, 0.0436], ["P", 0.1263, 0.8792, 0.042], ["P", 0.3695, 0.6332, 0.046], ["P", 0.6196, 0.3795, 0.0486], ["P", 0.8844, 0.1378, 0.041], ["P", 0.6264, 0.883, 0.0477], ["P", 0.8709, 0.623, 0.0497], ["In", 0.0103, 0.2595, 0.9893], ["In", 0.2398, 0.012, 0.9936], ["In", 0.0026, 0.7375, 0.0042], ["In", 0.2488, 0.4992, 0.0031], ["In", 0.4942, 0.2599, 0.0025], ["In", 0.7413, 0.0178, 0.0038], ["In", 0.4909, 0.7676, 0.0042], ["In", 0.7206, 0.5271, 0.0074], ["O", 0.0973, 0.7893, 0.8178], ["O", 0.9819, 0.5722, 0.9039], ["O", 0.4957, 0.1837, 0.6542], ["Hf", 0.6383, 0.0218, 0.5763], ["O", 0.6867, 0.1838, 0.5913], ["Hf", 0.1409, 0.1085, 0.5382], ["O", 0.2502, 0.7297, 0.5864], ["O", 0.0786, 0.147, 0.5983], ["O", 0.2562, 0.0042, 0.9283], ["Al", 0.3619, 0.0411, 0.731], ["Hf", 0.6928, 0.8319, 0.6409], ["O", 0.0437, 0.328, 0.6523], ["O", 0.7321, 0.2126, 0.8881], ["Al", 0.7381, 0.7144, 0.8424], ["O", 0.2362, 0.976, 0.5535], ["Al", 0.8277, 0.8098, 0.7289], ["O", 0.8769, 0.7912, 0.8448], ["O", 0.814, 0.887, 0.6822], ["O", 0.4704, 0.0468, 0.5906], ["O", 0.3477, 0.5433, 0.598], ["O", 0.2446, 0.946, 0.7266], ["O", 0.6311, 0.1472, 0.9841], ["O", 0.7671, 0.9053, 0.5907], ["O", 0.7431, 0.5777, 0.8704], ["O", 0.4065, 0.9662, 0.7775], ["O", 0.2197, 0.2248, 0.8966], ["O", 0.1874, 0.7367, 0.5135], ["O", 0.9594, 0.3955, 0.9501], ["O", 0.3606, 0.524, 0.5187], ["Al", 0.1315, 0.1046, 0.914], ["Hf", 0.0263, 0.3997, 0.8048], ["O", 0.3242, 0.0561, 0.6586], ["O", 0.8104, 0.6944, 0.6243], ["O", 0.8754, 0.0256, 0.8354], ["O", 0.198, 0.4414, 0.9406], ["Hf", 0.0379, 0.1258, 0.744], ["Al", 0.4801, 0.0286, 0.6503], ["O", 0.0758, 0.9923, 0.7834], ["O", 0.6105, 0.5636, 0.7371], ["O", 0.4692, 0.542, 0.8165], ["Hf", 0.4495, 0.7042, 0.8391], ["O", 0.3969, 0.4499, 0.7196], ["O", 0.6268, 0.9906, 0.6411], ["Hf", 0.8801, 0.1994, 0.857], ["O", 0.6168, 0.3336, 0.7695], ["O", 0.2762, 0.6119, 0.8332], ["Hf", 0.5045, 0.4484, 0.768], ["O", 0.1119, 0.8009, 0.6923], ["O", 0.3591, 0.1466, 0.8304], ["Hf", 0.7498, 0.2769, 0.739], ["O", 0.882, 0.3249, 0.5755], ["O", 0.4423, 0.8362, 0.4969], ["O", 0.7925, 0.2008, 0.7963], ["O", 0.0245, 0.5798, 0.8082], ["O", 0.8675, 0.8829, 0.4743], ["Hf", 0.1505, 0.3049, 0.6068], ["O", 0.9915, 0.1646, 0.8993], ["O", 0.2278, 0.5903, 0.6711], ["Hf", 0.7673, 0.0373, 0.7846], ["Al", 0.0203, 0.0629, 0.6379], ["O", 0.0909, 0.9313, 0.6197], ["Hf", 0.6358, 0.6319, 0.9189], ["Al", 0.8108, 0.4433, 0.5991], ["O", 0.0288, 0.9677, 0.5268], ["O", 0.1769, 0.6806, 0.7542], ["O", 0.886, 0.5395, 0.5658], ["Al", 0.3474, 0.2055, 0.6595], ["O", 0.101, 0.6071, 0.9809], ["O", 0.4867, 0.6507, 0.8943], ["O", 0.3022, 0.2219, 0.6038], ["O", 0.0972, 0.5304, 0.5053], ["Al", 0.871, 0.6158, 0.6657], ["O", 0.7974, 0.6477, 0.7937], ["Hf", 0.8556, 0.4712, 0.9008], ["Al", 0.9361, 0.705, 0.8044], ["O", 0.3556, 0.845, 0.6469], ["Hf", 0.9706, 0.4043, 0.6974], ["Hf", 0.3306, 0.332, 0.9245], ["O", 0.4933, 0.2838, 0.5671], ["O", 0.1183, 0.1322, 0.9692], ["O", 0.377, 0.3845, 0.9833], ["Hf", 0.1353, 0.8471, 0.5619], ["O", 0.8809, 0.0883, 0.6479], ["O", 0.1899, 0.1943, 0.7669], ["Hf", 0.2153, 0.9239, 0.6637], ["O", 0.1009, 0.4043, 0.7431], ["O", 0.7995, 0.6688, 0.7096], ["O", 0.8244, 0.073, 0.5427], ["Al", 0.1565, 0.6525, 0.8078], ["O", 0.1739, 0.3884, 0.831], ["Hf", 0.3531, 0.4903, 0.6608], ["Hf", 0.455, 0.0151, 0.8343], ["O", 0.6009, 0.757, 0.8245], ["O", 0.9684, 0.7805, 0.5626], ["O", 0.7052, 0.3139, 0.6805], ["Hf", 0.8399, 0.8737, 0.918], ["Hf", 0.6081, 0.2943, 0.6326], ["O", 0.7263, 0.8753, 0.7603], ["Al", 0.3846, 0.9311, 0.9156], ["Al", 0.0656, 0.507, 0.9425], ["Al", 0.816, 0.0376, 0.6915], ["O", 0.9203, 0.3888, 0.4824], ["O", 0.5317, 0.1268, 0.5161], ["O", 0.7261, 0.263, 0.5131], ["O", 0.9291, 0.2516, 0.7249], ["Al", 0.4001, 0.1626, 0.5638], ["O", 0.131, 0.4678, 0.582], ["O", 0.9002, 0.0205, 0.7393], ["O", 0.8372, 0.4442, 0.7438], ["O", 0.6123, 0.6632, 0.4796], ["O", 0.1132, 0.1244, 0.4759], ["O", 0.2997, 0.1768, 0.5216], ["O", 0.4109, 0.8652, 0.9621], ["Al", 0.5797, 0.2683, 0.5219], ["O", 0.6423, 0.926, 0.5221], ["O", 0.7158, 0.1083, 0.7249], ["O", 0.3809, 0.4152, 0.8783], ["O", 0.6052, 0.011, 0.8039], ["O", 0.9541, 0.7865, 0.757], ["O", 0.666, 0.4272, 0.5912], ["O", 0.5558, 0.8138, 0.5964], ["O", 0.8732, 0.8106, 0.9706], ["O", 0.4812, 0.2388, 0.9339], ["Hf", 0.5518, 0.8871, 0.751], ["O", 0.612, 0.6553, 0.9797], ["Al", 0.3248, 0.4667, 0.8333], ["O", 0.7642, 0.7408, 0.5331], ["Al", 0.7584, 0.571, 0.7494], ["O", 0.9021, 0.3784, 0.8503], ["Al", 0.1303, 0.6536, 0.7015], ["O", 0.101, 0.2851, 0.5429], ["O", 0.9978, 0.9195, 0.904], ["Hf", 0.4116, 0.7196, 0.6131], ["O", 0.4639, 0.6311, 0.6647], ["O", 0.0932, 0.0715, 0.6873], ["Hf", 0.2273, 0.584, 0.5475], ["O", 0.4866, 0.9879, 0.706], ["O", 0.4834, 0.4095, 0.6318], ["O", 0.745, 0.0034, 0.9368], ["O", 0.6041, 0.7923, 0.6946], ["O", 0.5248, 0.6317, 0.5645], ["O", 0.3566, 0.1901, 0.7188], ["O", 0.0197, 0.2263, 0.8104], ["Hf", 0.4884, 0.4662, 0.5685], ["Hf", 0.0002, 0.4195, 0.5381], ["O", 0.71, 0.773, 0.8982], ["O", 0.8544, 0.4743, 0.6505], ["O", 0.4645, 0.7432, 0.7546], ["O", 0.502, 0.0243, 0.8976], ["Al", 0.801, 0.2112, 0.5573], ["Al", 0.5284, 0.6732, 0.712], ["Hf", 0.5839, 0.7617, 0.5302], ["Hf", 0.2664, 0.3256, 0.7382], ["Hf", 0.8614, 0.9089, 0.5362], ["Al", 0.858, 0.6841, 0.5713], ["O", 0.0023, 0.5838, 0.6905], ["O", 0.142, 0.0509, 0.8582], ["O", 0.3527, 0.3717, 0.7896], ["O", 0.3878, 0.8677, 0.8624], ["Hf", 0.0216, 0.9356, 0.8444], ["O", 0.7283, 0.4934, 0.9434], ["Hf", 0.121, 0.8506, 0.7536], ["O", 0.2651, 0.3352, 0.6688], ["Hf", 0.6168, 0.1354, 0.9226], ["Hf", 0.2004, 0.1987, 0.8336], ["O", 0.547, 0.41, 0.509]]}, "structure_after_r2scan": {"lattice_angstrom": [[11.81, 0.0, 0.0], [0.0, 11.81, 0.0], [0.0, 0.0, 32.132]], "sites_fractional": [["In", 0.9963, 0.9894, 0.458], ["In", 0.2405, 0.2143, 0.4598], ["In", 0.0117, 0.495, 0.448], ["In", 0.2837, 0.769, 0.4713], ["In", 0.5151, 0.9854, 0.4726], ["In", 0.7809, 0.2771, 0.4565], ["In", 0.5255, 0.5147, 0.4559], ["In", 0.7551, 0.7476, 0.4571], ["P", 0.1436, 0.3641, 0.4125], ["P", 0.388, 0.1104, 0.4176], ["P", 0.1403, 0.8686, 0.4192], ["P", 0.372, 0.6253, 0.4184], ["P", 0.6335, 0.3758, 0.4112], ["P", 0.875, 0.1243, 0.4137], ["P", 0.6255, 0.8777, 0.4143], ["P", 0.8808, 0.6267, 0.4116], ["In", 0.0014, 0.2488, 0.3678], ["In", 0.2534, 0.0004, 0.3692], ["In", 0.0091, 0.7564, 0.3682], ["In", 0.2552, 0.5032, 0.3677], ["In", 0.4984, 0.2459, 0.3688], ["In", 0.7475, 0.0008, 0.368], ["In", 0.4986, 0.7516, 0.3697], ["In", 0.7532, 0.5027, 0.3654], ["P", 0.125, 0.125, 0.3216], ["P", 0.375, 0.375, 0.3216], ["P", 0.125, 0.625, 0.3216], ["P", 0.375, 0.875, 0.3216], ["P", 0.625, 0.125, 0.3216], ["P", 0.875, 0.375, 0.3216], ["P", 0.625, 0.625, 0.3216], ["P", 0.875, 0.875, 0.3216], ["In", 0.0, 0.0, 0.2757], ["In", 0.25, 0.25, 0.2757], ["In", 0.0, 0.5, 0.2757], ["In", 0.25, 0.75, 0.2757], ["In", 0.5, 0.0, 0.2757], ["In", 0.75, 0.25, 0.2757], ["In", 0.5, 0.5, 0.2757], ["In", 0.75, 0.75, 0.2757], ["P", 0.125, 0.375, 0.2297], ["P", 0.375, 0.125, 0.2297], ["P", 0.125, 0.875, 0.2297], ["P", 0.375, 0.625, 0.2297], ["P", 0.625, 0.375, 0.2297], ["P", 0.875, 0.125, 0.2297], ["P", 0.625, 0.875, 0.2297], ["P", 0.875, 0.625, 0.2297], ["In", 0.0, 0.25, 0.1838], ["In", 0.25, 0.0, 0.1838], ["In", 0.0, 0.75, 0.1838], ["In", 0.25, 0.5, 0.1838], ["In", 0.5, 0.25, 0.1838], ["In", 0.75, 0.0, 0.1838], ["In", 0.5, 0.75, 0.1838], ["In", 0.75, 0.5, 0.1838], ["P", 0.125, 0.125, 0.1378], ["P", 0.375, 0.375, 0.1378], ["P", 0.125, 0.625, 0.1378], ["P", 0.375, 0.875, 0.1378], ["P", 0.625, 0.125, 0.1378], ["P", 0.875, 0.375, 0.1378], ["P", 0.625, 0.625, 0.1378], ["P", 0.875, 0.875, 0.1378], ["In", 0.9978, 0.0035, 0.0889], ["In", 0.2484, 0.2499, 0.0907], ["In", 0.9968, 0.5003, 0.0918], ["In", 0.2412, 0.758, 0.0913], ["In", 0.4956, 0.0064, 0.0904], ["In", 0.7527, 0.2466, 0.0905], ["In", 0.4896, 0.5077, 0.0922], ["In", 0.7436, 0.7571, 0.0925], ["P", 0.117, 0.3715, 0.0473], ["P", 0.3665, 0.1237, 0.0423], ["P", 0.1187, 0.8767, 0.0404], ["P", 0.3625, 0.6333, 0.0459], ["P", 0.6142, 0.3726, 0.0507], ["P", 0.8743, 0.1259, 0.0397], ["P", 0.6269, 0.886, 0.0456], ["P", 0.8659, 0.6275, 0.0486], ["In", 0.0058, 0.2501, 0.9944], ["In", 0.235, 0.0096, 0.9931], ["In", 0.9859, 0.7449, 0.999], ["In", 0.2359, 0.5042, 0.0024], ["In", 0.4916, 0.2618, 0.0007], ["In", 0.7503, 0.9962, 0.9932], ["In", 0.4842, 0.7711, 0.0054], ["In", 0.711, 0.5252, 0.0115], ["O", 0.0849, 0.8108, 0.8186], ["O", 0.94, 0.5529, 0.9102], ["O", 0.456, 0.1749, 0.6478], ["Hf", 0.6171, 0.0246, 0.574], ["O", 0.6628, 0.1841, 0.5931], ["Hf", 0.124, 0.1131, 0.5419], ["O", 0.2162, 0.7662, 0.6095], ["O", 0.0477, 0.1486, 0.6005], ["O", 0.2515, 0.0069, 0.9279], ["Al", 0.3252, 0.0386, 0.7272], ["Hf", 0.6737, 0.834, 0.641], ["O", 0.0082, 0.3242, 0.6554], ["O", 0.7415, 0.239, 0.8968], ["Al", 0.7096, 0.6803, 0.8467], ["O", 0.216, 0.9781, 0.5573], ["Al", 0.7953, 0.8018, 0.7297], ["O", 0.8352, 0.7672, 0.848], ["O", 0.7912, 0.886, 0.6849], ["O", 0.4457, 0.0395, 0.5848], ["O", 0.3074, 0.5632, 0.6027], ["O", 0.2207, 0.9301, 0.7226], ["O", 0.6271, 0.1345, 0.9812], ["O", 0.7484, 0.9106, 0.5914], ["O", 0.7095, 0.5462, 0.8748], ["O", 0.3777, 0.9865, 0.7766], ["O", 0.2144, 0.2345, 0.8978], ["O", 0.1963, 0.7307, 0.5272], ["O", 0.9449, 0.3761, 0.954], ["O", 0.2993, 0.4608, 0.531], ["Al", 0.1399, 0.11, 0.912], ["Hf", 0.0039, 0.4041, 0.8085], ["O", 0.2843, 0.0445, 0.6556], ["O", 0.7931, 0.6954, 0.626], ["O", 0.8598, 0.0137, 0.8365], ["O", 0.1804, 0.4392, 0.9422], ["Hf", 0.0098, 0.1382, 0.7487], ["Al", 0.4426, 0.0104, 0.6456], ["O", 0.0593, 0.9992, 0.7824], ["O", 0.5704, 0.5647, 0.7382], ["O", 0.4258, 0.5475, 0.8135], ["Hf", 0.4216, 0.6989, 0.8471], ["O", 0.3806, 0.4209, 0.7161], ["O", 0.5929, 0.9827, 0.6368], ["Hf", 0.8654, 0.1926, 0.8543], ["O", 0.5861, 0.3343, 0.7759], ["O", 0.2426, 0.6203, 0.8397], ["Hf", 0.4707, 0.4433, 0.7681], ["O", 0.0901, 0.784, 0.6919], ["O", 0.3799, 0.1732, 0.8329], ["Hf", 0.7093, 0.267, 0.7416], ["O", 0.8573, 0.3245, 0.5784], ["O", 0.4337, 0.8326, 0.4968], ["O", 0.7569, 0.1876, 0.8018], ["O", 0.9984, 0.5865, 0.8121], ["O", 0.8594, 0.8816, 0.4766], ["Hf", 0.1156, 0.3054, 0.6103], ["O", 0.9951, 0.1251, 0.8885], ["O", 0.1937, 0.5468, 0.6896], ["Hf", 0.7481, 0.0222, 0.7874], ["Al", 0.003, 0.0692, 0.6439], ["O", 0.0699, 0.9373, 0.6252], ["Hf", 0.6098, 0.6112, 0.9235], ["Al", 0.7794, 0.4422, 0.6001], ["O", 0.0091, 0.9735, 0.5318], ["O", 0.1439, 0.6824, 0.7586], ["O", 0.8562, 0.5376, 0.5671], ["Al", 0.309, 0.1938, 0.6562], ["O", 0.0793, 0.6031, 0.9811], ["O", 0.456, 0.6391, 0.9019], ["O", 0.2645, 0.2119, 0.6002], ["O", 0.0656, 0.5353, 0.5085], ["Al", 0.8406, 0.611, 0.6677], ["O", 0.7645, 0.6265, 0.7956], ["Hf", 0.822, 0.4389, 0.9065], ["Al", 0.8961, 0.6978, 0.805], ["O", 0.3792, 0.8627, 0.644], ["Hf", 0.9292, 0.3968, 0.6997], ["Hf", 0.3222, 0.3413, 0.9253], ["O", 0.4691, 0.277, 0.5646], ["O", 0.1114, 0.1309, 0.9672], ["O", 0.3705, 0.3919, 0.9843], ["Hf", 0.1141, 0.8521, 0.5679], ["O", 0.8601, 0.0846, 0.6515], ["O", 0.1715, 0.2011, 0.7718], ["Hf", 0.2059, 0.8905, 0.6591], ["O", 0.0609, 0.3912, 0.7453], ["O", 0.7649, 0.6624, 0.711], ["O", 0.7967, 0.0761, 0.5413], ["Al", 0.1269, 0.6685, 0.8131], ["O", 0.1497, 0.3964, 0.8352], ["Hf", 0.3261, 0.489, 0.6619], ["Hf", 0.434, 0.0175, 0.8339], ["O", 0.5754, 0.7293, 0.8334], ["O", 0.9517, 0.7799, 0.565], ["O", 0.6505, 0.3036, 0.6847], ["Hf", 0.826, 0.8619, 0.9077], ["Hf", 0.5707, 0.2908, 0.632], ["O", 0.6974, 0.8663, 0.7623], ["Al", 0.3814, 0.9351, 0.9167], ["Al", 0.0409, 0.4961, 0.9446], ["Al", 0.7985, 0.0359, 0.6957], ["O", 0.9038, 0.3844, 0.482], ["O", 0.5361, 0.1234, 0.5123], ["O", 0.7085, 0.276, 0.5153], ["O", 0.8817, 0.2449, 0.7256], ["Al", 0.3721, 0.1597, 0.5648], ["O", 0.0875, 0.4697, 0.5873], ["O", 0.8797, 0.0191, 0.7431], ["O", 0.7912, 0.4347, 0.7427], ["O", 0.6124, 0.6528, 0.4805], ["O", 0.0967, 0.1242, 0.4787], ["O", 0.2839, 0.1708, 0.5204], ["O", 0.3992, 0.8742, 0.9653], ["Al", 0.56, 0.2689, 0.5204], ["O", 0.6259, 0.9169, 0.5227], ["O", 0.6872, 0.0933, 0.7285], ["O", 0.3567, 0.4151, 0.8751], ["O", 0.5818, 0.9992, 0.806], ["O", 0.921, 0.781, 0.7591], ["O", 0.6355, 0.4239, 0.5925], ["O", 0.5543, 0.778, 0.596], ["O", 0.8602, 0.842, 0.9687], ["O", 0.4775, 0.2487, 0.9336], ["Hf", 0.5258, 0.9026, 0.7482], ["O", 0.5975, 0.6465, 0.9843], ["Al", 0.292, 0.4771, 0.8327], ["O", 0.7505, 0.7401, 0.5345], ["Al", 0.7188, 0.5628, 0.7494], ["O", 0.8874, 0.3707, 0.8532], ["Al", 0.0968, 0.6404, 0.7077], ["O", 0.0765, 0.2884, 0.5445], ["O", 0.9895, 0.8855, 0.896], ["Hf", 0.3946, 0.7202, 0.6129], ["O", 0.426, 0.6359, 0.668], ["O", 0.068, 0.1005, 0.6929], ["Hf", 0.1919, 0.5667, 0.5521], ["O", 0.4554, 0.9964, 0.7036], ["O", 0.4422, 0.406, 0.6266], ["O", 0.735, 0.0014, 0.9249], ["O", 0.5807, 0.7955, 0.6938], ["O", 0.4624, 0.63, 0.5542], ["O", 0.313, 0.1854, 0.7145], ["O", 0.9847, 0.231, 0.8075], ["Hf", 0.4443, 0.4589, 0.5647], ["Hf", 0.9685, 0.4164, 0.5393], ["O", 0.6941, 0.7465, 0.9066], ["O", 0.8173, 0.4705, 0.6523], ["O", 0.4418, 0.7607, 0.7549], ["O", 0.4918, 0.0309, 0.8975], ["Al", 0.7765, 0.2123, 0.5592], ["Al", 0.5002, 0.6831, 0.7135], ["Hf", 0.5688, 0.7512, 0.5301], ["Hf", 0.2314, 0.3256, 0.7338], ["Hf", 0.8429, 0.9119, 0.5383], ["Al", 0.8408, 0.6837, 0.5733], ["O", 0.9667, 0.5768, 0.6947], ["O", 0.174, 0.0631, 0.8535], ["O", 0.312, 0.3734, 0.7885], ["O", 0.3761, 0.8678, 0.8651], ["Hf", 0.0316, 0.97, 0.8462], ["O", 0.7003, 0.4731, 0.9499], ["Hf", 0.0892, 0.8519, 0.753], ["O", 0.2334, 0.3299, 0.6637], ["Hf", 0.6125, 0.142, 0.9211], ["Hf", 0.2244, 0.2215, 0.8325], ["O", 0.5158, 0.4091, 0.5069]]}, "definitions": "The barrier for holes is the channel's valence edge less the insulator's, and that for electrons is the insulator's conduction edge less the channel's. By our own rule, the glass's valence edge passes over one filled level for every 20 anions, which in oxides usually puts it 0.2 to 0.7 eV under the highest, and with nitrogen can put it further. Its conduction edge passes over up to as many empty levels that are spread over fewer than ten atoms.", "run_times": ["r²SCAN and HSE06 on the channel's crystal in our DFT code (8 atoms): 28 s on 16 vCPUs (AMD EPYC).", "melt, quench and vibrations of the glass with PET-MAD, 6 runs (112 atoms): 1,629 to 2,533 s each on 4 vCPUs (AMD EPYC).", "r²SCAN relaxation of the glass in our DFT code, 6 runs (112 atoms): 223 to 724 s each on 16 vCPUs (AMD EPYC, Intel Xeon).", "levels of the glass in our DFT code, once with HSE06 and twice with dielectric-dependent PBE0, 6 runs (112 atoms): 414 to 774 s each on 16 vCPUs (AMD EPYC, Intel Xeon).", "melt and quench of the insulator on the channel with PET-MAD, 10 runs (254 atoms): 1,169 to 1,698 s each on 16 vCPUs (AMD EPYC).", "r²SCAN relaxation of the stack in our DFT code, 10 runs (254 atoms): 246 to 497 s each on 16 vCPUs (AMD EPYC, Intel Xeon)."]}